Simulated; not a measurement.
{"formula": "NaZnF4", "space_group": "P2_1/c", "property": "Bader charges", "method": {"name": "r²SCAN, with Bader's analysis of the density", "program": "our DFT code", "known_error": "In our tests on over 100 crystals, our DFT code's and VASP's mean charges of an element differed by 0.01 e in the median, and by about 0.3 e at most, in perchlorates, where our DFT code's match a calculation with all the electrons."}, "notes": ["A Bader charge is not an oxidation state: in a salt it's usually smaller, and in an alloy it also counts how the atoms share the space.", "Our own script averages the atoms' charges, and gives any maximum of the density on a bond between two like atoms of a non-metal or metalloid to those atoms.", "The remaining notes are on the crystal's structure and ground state.", "r²SCAN can choose the wrong magnetic order, or give one to a crystal that really has none."], "values": {"mean_charges_e": {"Na": 0.91, "Zn": 1.75, "F": -0.66}, "mean_basin_volumes_Å3": {"Na": 8.3, "Zn": 7.5, "F": 14.9}}, "structure": {"cell": {"a": 5.657, "b": 4.902, "c": 5.698, "beta": 107.35}, "sites": [["Na", "2a", 0, 0, 0], ["Zn", "2d", 0.5, 0, 0.5], ["F", "4e", 0.1852, 0.1408, 0.3901], ["F", "4e", 0.3832, 0.7255, 0.6681]], "relaxed_in": "r²SCAN", "starting_structure": "a calculated one from the Alexandria database"}, "ground_state": {"method": "r²SCAN", "program": "our DFT code", "energy_above_hull_meV_per_atom": 19, "magnetic_order": "ferromagnetic"}, "notes_on_the_results": {"notes": ["The remaining notes are on the crystal's structure and ground state.", "At its size, the gap in r²SCAN is typically 20 to 40% too narrow, by our tests, and can be under half the real one."]}, "run_times": {"this_property": ["Our DFT code, r²SCAN single point with Bader charges (12 atoms, 280 k-points, spin-polarised): 19 s on 16 vCPUs (Intel Xeon)."]}}